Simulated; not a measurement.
{"formula": "Sr2AlPaO6", "space_group": "P2_1/c", "property": "spin–orbit splittings at the band edges", "method": {"name": "r²SCAN with spin–orbit coupling", "program": "dft", "known_error": "In our tests on 11 semiconductors with no atom heavier than tellurium, r²SCAN's split-off energies were typically 5% under the measured ones (in Carrier and Wei, arXiv:cond-mat/0403409), while its gaps are usually too narrow, and its spin splittings have had only one test against measurement (Sakano et al., arXiv:1205.3005)."}, "notes": ["The bands, and so the gap, were made self-consistent with spin–orbit coupling, with no atom moved.", "The crystal has an inversion, which with time reversal keeps every level twofold, so no band's spins are split.", "Coordinates of k are in the reciprocal axes of the conventional cell.", "The remaining notes are on the crystal's structure and ground state.", "Few compounds of Pa have been made, so a missing competing phase is likelier than usual.", "Where empty 5f levels set the gap, that in r²SCAN can be far narrower than a hybrid functional's, and we haven't tested it against measurement.", "With spin–orbit coupling a gap in r²SCAN is usually too narrow, so it needn't be nearer the real one than the gap without."], "structure": {"cell": {"a": 5.744, "b": 5.723, "c": 9.897, "beta": 125.16}, "sites": [["Sr", "4e", 0.2433, 0.0172, 0.7483], ["Al", "2a", 0, 0, 0], ["Pa", "2d", 0.5, 0, 0.5], ["O", "4e", 0.181, 0.2406, 0.4689], ["O", "4e", 0.2256, 0.7141, 0.4686], ["O", "4e", 0.2949, 0.0078, 0.2356]], "relaxed_in": "r²SCAN", "starting_structure": "a calculated one from the Alexandria database"}, "values": {"r²SCAN_gap_without_the_coupling_eV": 3.79, "r²SCAN_gap_with_the_coupling_eV": 3.56, "valence_top_at": "zone-boundary point k = (0, 0.5, 0.5)", "conduction_bottom_at": "zone-boundary point k = (0.5, 0, 0)", "valence_spin_splitting_meV": 0, "valence_spin_splitting_coefficient_α_eV_Å": 0, "conduction_spin_splitting_meV": 0, "conduction_spin_splitting_coefficient_α_eV_Å": 0}, "ground_state": {"method": "r²SCAN", "program": "dft", "energy_above_hull_meV_per_atom": 39, "magnetic_order": "none"}, "notes_on_the_results": {"notes": ["Without the coupling, neither edge is a threefold level that lies clear of the other bands, so no split-off energy is given."]}, "run_times": {"this_property": ["r²SCAN+SOC single point with band energies (20 atoms, 36 k-points, with a search for the band edges over many further k-points): 23 s on 16 vCPUs (Intel Xeon)."]}}